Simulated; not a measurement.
{"fragment": "CH3", "formula": "CH3", "covered_by": "acac*, 4 in the cell, or 2.6 a nm²", "abbreviations": {"acac": "acetylacetonate, C5H7O2"}, "face": "CoSi(100)", "about": "Part of a network of reactions for the thermal atomic layer deposition of CoSi on itself. The slab was cut from the crystal at rev-vdW-DF2's lattice (a = 4.419 Å), and is 7.5 Å thick, with its lowest 50% of atoms held and Co and Si outermost. In rev-vdW-DF2 it had the lowest surface energy, by only 1 to 3%, of 29 endings of 6 low-index faces that aren't polar, each in its smallest cell, at chemical potentials midway between those of the film's equilibria with its two neighbouring solids. In rev-vdW-DF2's tests of this slab with Cl, CO and an adatom, a finer k-mesh than the energies' moved an energy of adsorption by up to 0.008 eV (0.5%), a wider cell (where the site was the same) by 0.005 eV (0.3%), and more held layers by 0.01 eV (0.7%), where the percentages are of those energies' mean size. The clean slab has no moment in rev-vdW-DF2, but r²SCAN+rVV10 has a magnetic state that is 20 meV an atom lower, which isn't used.", "method": "Plane-wave PAW DFT in our DFT code. rev-vdW-DF2 made the structures and vibrations, from starts that learned potentials proposed, and r²SCAN+rVV10, optB88-vdW and RPBE are single points on those structures. optB88-vdW is close kin to rev-vdW-DF2, so their agreement shows little. RPBE has no dispersion, so it binds large fragments too weakly, to the slab and to each other. A star marks what is adsorbed. Energies are electronic, with no zero-point energy unless they say so. PET-MAD ran with D3 dispersion. The slab is Co64Si64, with its lowest 64 atoms held, in a cell of 1.56 nm² by 25 Å, with a dipole correction. Its k-mesh is 2×2 shifted for structures and 2×2 shifted for energies, which are extrapolated from a Gaussian smearing of 0.2 eV. Each energy had a search for lower electronic states. rev-vdW-DF2's also tested for a magnet, and the other methods have spin only where it found one. In a bond or a structure the slab's atoms are marked (s) and the layer's (l), and z is from the slab's highest atom under the layer alone. Atoms count as bonded within 1.22 times the sum of their covalent radii plus 0.1 Å, and hollows of different stacking aren't told apart. Wavenumbers are with the slab held still, so by the reduced mass the stretch of a bond to one of its atoms is too low, by up to about half where that atom is much the lighter. The layer is held still too, so the stretch of a heavy atom's bond to one of its light atoms can be several times too low. The layer's copies are spectators, and whatever the equation names is added to them. Every structure has that same count, which stay whole on the slab but are arranged anew, and its energy is taken against the layer alone, as its own search arranged it, which needn't be the lowest way. What is added can squeeze the spectators into the rest of a small cell, which can cost more than on a wide face at this coverage. Only a metal atom that is added, bare or in a complex, may bond to spectators, and not if one of its ligands is their like. Any other bond to one counts as another species, and so as another step. Whether such a layer would form, or last at a process's temperature, isn't tested here.", "the_layer_alone_in_rev-vdW-DF2": {"copies_by_their_bonds": {"C to 1 Co (×3); O to 1 Si (×2)": 1, "C to 1 Co (×2); O to 1 Si (×2)": 1, "C to 1 Co; C to 1 Co and 1 Si; O to 1 Si (×2)": 1, "O to 1 Co; O to 1 Si": 1}}, "known_errors": ["Against 9 binding energies of H, O and small molecules on Ru, Rh and Ir, derived from measurements, the mean absolute error was 0.33 eV (29% of the mean size) in rev-vdW-DF2, 0.49 (43%) in r²SCAN+rVV10, 0.33 (29%) in optB88-vdW and 0.29 (25%) in RPBE. In rev-vdW-DF2, all of them were too strong. RPBE's error is mostly that of NH₃ and two alkanes, which it binds too weakly or not at all. In rev-vdW-DF2, 7 differences between them of over 0.2 eV (0.61 on average) were 25% off, and 100% had the right sign. So rev-vdW-DF2 missed our pass mark (0.2 eV and 25%, with differences under 50% off and 85% right in sign). Trends between faces are barely tested. No measured case had a halogen, a precursor or a large ligand, or was on Mo or a compound.", "That check is of clean faces. Among spectators only two values were checked, water's binding among O on Ru and CO's barrier to burning among O on Rh (with 0.44 of a layer, against the measured 0.5), and the mean absolute error was 0.18 eV (20% of the mean size) in rev-vdW-DF2, 0.33 (37%) in r²SCAN+rVV10, 0.18 (21%) in optB88-vdW and 0.27 (30%) in RPBE. These are too few for a pass.", "A lower arrangement may exist. A fragment that is no step's reactant has seldom had such a start.", "Of 161 random states and tops on covered faces, a search twice as long from another seed found one lower by over 0.1 eV for 29 (18%), by 1.12 eV at most, and only a higher one for 25. It found one for 1 of the 2 that had none.", "In 14 random cases with no spin in the narrower cells, VASP's r²SCAN+rVV10 gave the saddles' heights over their two ends within 0.008 eV of this program's on average (1.0% of their mean size), and 0.04 eV at worst."], "search": "The learned potential PET-MAD relaxed 72 starts, and then 32 changes to the lowest. Some were set aside, as a spectator broke up (16 starts); it bonded to a spectator (6 starts). Another learned potential relaxed the lowest again. DFT relaxed 4 of the proposed structures.", "reaction": "CH3(g) → CH3*", "its_energy_eV": {"covered": {"rev-vdW-DF2": -1.6, "r²SCAN+rVV10": -1.45, "optB88-vdW": -1.59, "RPBE": -0.85, "range": "0.75 eV, 55% of their mean size (0.15 eV without RPBE)", "signs": "agree"}, "clean": {"rev-vdW-DF2": -2.3, "r²SCAN+rVV10": -2.27, "optB88-vdW": -2.23, "RPBE": -1.78}}, "rise_from_the_clean_face_eV": {"rev-vdW-DF2": 0.7, "r²SCAN+rVV10": 0.83, "optB88-vdW": 0.65, "RPBE": 0.93, "range": "0.28 eV, 36% of their mean size (0.18 eV without RPBE)", "signs": "agree"}, "in_rev-vdW-DF2": {"bonded": "C to 1 Co", "bonded_on_the_clean_face": "C to 1 Co and 1 Si; H to 1 Co", "bonds_to_the_slab_Å": {"C1–Co(s)": [2.05]}, "own_bonds_Å": {"C1–H2": 1.1, "C1–H3": 1.09, "C1–H4": 1.1}, "bader_charge_e": -0.27, "bader_charges_e": {"C1": -0.24, "H2": 0.01, "H3": -0.01, "H4": -0.04}, "work_function_eV": {"the_layer_alone": 3.63, "with_it": 3.64}, "wavenumbers_cm-1": "136 215 305 417 677 732 1152 1404 1408 2932 3012 3077", "to_the_nearest_spectators_Å": ["H4–H(l) 2.12", "C1–H(l) 2.29", "H2–O(l) 2.31"], "structure_Å": "C1 0.00 0.00 1.85; H2 -0.26 0.91 2.41; H3 -0.83 -0.71 1.93; H4 0.88 -0.46 2.32; Co(s) 0.36 0.60 -0.08; H(l) 2.25 -1.99 2.87; H(l) 1.92 1.25 1.95; O(l) -2.26 1.78 1.66"}, "notes": ["Some of the clean face's values are from a cell of another width."], "run_times": ["a search for a fragment's layers with the learned potential PET-MAD (268 atoms): 9,609 s on 16 vCPUs (AMD EPYC).", "anneals by molecular dynamics, and relaxations with a learned potential, and not DFT (184 atoms): 136 s on one shared H100.", "relaxations with a learned potential, and not DFT, 2 runs (184 to 188 atoms): 2 to 3 s each on one shared H100.", "rev-vdW-DF2 relaxation of a slab in our DFT code, 8 runs (184 to 188 atoms): 283 to 1,235 s each on 16 vCPUs (AMD EPYC, Intel Xeon).", "rev-vdW-DF2 single point on a slab in our DFT code, with a search for lower electronic states, 5 runs (184 to 188 atoms): 63 to 2,833 s each on 16 vCPUs (AMD EPYC).", "a search for a fragment's poses with the learned potential PET-MAD (132 atoms): 286 s on 16 vCPUs (Intel Xeon).", "a search for a fragment's poses among spectators with the learned potential PET-MAD (188 atoms): 1,730 s on 16 vCPUs (Intel Xeon).", "r²SCAN+rVV10 single point on a slab in our DFT code, with a search for lower electronic states, 2 runs (184 to 188 atoms): 225 to 558 s each on 16 vCPUs (AMD EPYC, Intel Xeon).", "optB88-vdW single point on a slab in our DFT code, with a search for lower electronic states, 2 runs (184 to 188 atoms): 62 to 78 s each on 16 vCPUs (AMD EPYC).", "RPBE single point on a slab in our DFT code, with a search for lower electronic states, 2 runs (184 to 188 atoms): 57 to 103 s each on 16 vCPUs (AMD EPYC, Intel Xeon).", "rev-vdW-DF2 force constants of an adsorbate by finite differences in our DFT code (188 atoms): 773 s on 16 vCPUs (AMD EPYC)."]}